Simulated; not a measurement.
{"film": "amorphous Ga₂O₃", "defect": "one added H", "method": "Plane-wave PAW DFT in VASP 6.6.1, with the potentials In_d, Ga_d_GW, Zn, O and H, at 450 eV, in a periodic amorphous cell of about 72 metal atoms, made self-consistent at the one k-point (¼, ¼, ¼). Each run begins with a rough one in PBEsol, which in a charged cell gives a BRMIX warning, as it starts from neutral atoms. Every run is a single point at a structure that r²SCAN relaxed in our DFT code, in a cell that a learned potential had quenched. A defect's structure is a minimum from a search about one site. It needn't be the lowest there, nor its charge the stable one. The cell has one defect for about 100 O, and a uniform background cancels any charge. Its O are matched to the perfect film's by the least movement, which also names any vacant site, and a distance from the defect is from the nearest of that site and its H. r²SCAN and LAK are meta-GGAs, and HSE06 is a screened hybrid. A shift is a core electron's binding energy, as XPS sees it, less its element's mean in the perfect cell. An initial-state shift has no hole, and is that of the depth of r²SCAN's 1s level, for the metals too. A shift with the hole comes from the cost in total energy of taking an electron from one atom's O 1s, In 3d, Ga 2p or Zn 2p shell and out of the cell, while the valence electrons relax, without spin, and the atoms and the other core electrons are held. That cost less the 1s level's depth is set against its mean over eight O, or two atoms of that metal, drawn at random from the perfect cell, and the difference is added to the initial-state shift. A defect's cell is aligned with the perfect one on the levels of the half of the atoms that lie furthest from the defect. The atoms described are any hydroxyl's O, the nearest metal to any H on metal and, where electrons are trapped, the nearby metal or pair of metals whose spheres gain most s electrons in r²SCAN. Beside an H, those must also match the metals that hold the electrons in our DFT code. If that leaves no O or no metal, the most changed one is added, which is that within 4 Å whose 1s level the defect moves most, up or down. In, Ga and Zn count as bonded to O within 2.65, 2.35 and 2.5 Å, and to H within 2.45, 2.2 and 2.25, and H to O within 1.3.", "film's_making": "The film is modelled by 8 cubic, periodic and stoichiometric cells of 180 atoms, with no surface and no hydrogen of their own. A learned potential cooled each from a melt, at 10 K/ps from 1,900 to 700 K, at no pressure. r²SCAN relaxed the cells to zero pressure, though a cube keeps a shear stress of about 1 GPa, and aged them: it put a vacancy (neutral, and +2) or a proton at each O, or a hydride beside each metal atom, relaxed, undid that and relaxed again, and kept any form that was over 0.04 eV lower with no O–O or metal–metal bond. A wider search can still find lower ones. A sputtered or ALD film isn't made so, and its structure may differ.", "known_errors": "An initial-state shift can have the wrong sign beside a defect: in our first 450 or so defects, r²SCAN's hole added 0.4 to 1.0 eV at a hydroxyl, and took 0.3 to 1.0 eV from a metal with trapped electrons, 0.2 ± 0.1 from a hydride's metal and 0.1 ± 0.2 from an O beside a vacancy. Beside a charged defect that was alone, with no free carriers, the shifts would be roughly 0.2 eV higher for each positive charge and lower for each negative one, which can be 100% of them, and that isn't added. The few drawn atoms leave the zero of the shifts with a hole unsure by about 0.04 eV, or 8% of a shift of 0.5 eV. In five defects' cells, a cutoff of 600 eV or four k-points moved r²SCAN's shifts by at most 0.01 eV, or 2% of their mean size. Between gases, such shifts were within about 5% of those of PySCF with all electrons, though each metal had only two or three gases. No larger cell was tried, and no second code has repeated a film.", "lab_check": "Against hydroxyls' measured O 1s shifts in eight crystalline hydroxides and oxyhydroxides, r²SCAN's were 14% (0.16 eV) off on average, mostly too small, which passes our bar of 25%. LAK's and HSE06's were 12% off. In amorphous InGaZnO₄, ZnGa₂O₄ and ZnAl₂O₄, seven separations of O 1s from a metal's line, less the same in that metal's own oxide, were 92% (0.23 eV) off in r²SCAN, which misses that bar, though the sources themselves scatter by 0.1 to 0.3 eV. The shifts of metal–metal bonds in GaSe and InSe had the right sign and were 33% too small, but are too few for a test. No shift at a vacancy or a hydride was checked.", "series": "XPS shifts: added H atoms in amorphous Ga₂O₃", "cell": {"name": "cell 2, site 103", "atoms_with_no_defect": "Ga72 O108", "side_Å": 12.88, "film's_density_g/cm³": 5.26}, "charge": "+1", "hydrogen_is": "a hydroxyl", "atoms_within_4_Å_of_the_defect_or_described_below,_by_their_numbers_in_this_cell,_xyz_in_Å": "H 180: 0.00 0.00 0.00; O 170: 0.68 -0.42 0.57; O 95: -0.31 1.07 -1.65; Ga 12: 0.03 -2.07 1.38; Ga 54: 2.67 -0.05 -0.17; Ga 62: 1.24 2.02 -1.43; Ga 64: 1.27 0.87 2.31; O 140: 2.00 1.93 0.25; Ga 24: 0.47 -0.44 -2.72; O 74: -1.58 -1.29 1.92; O 80: -2.34 1.66 0.45; O 89: 2.11 0.44 -2.00; O 149: -1.29 -1.41 -2.35; Ga 0: -1.82 2.09 -1.31; O 103: 0.10 2.36 2.21; O 116: -0.47 -3.24 0.07; O 85: 1.18 -2.07 -2.28; O 101: 2.90 0.04 1.76; Ga 45: -0.41 -2.98 -1.80; Ga 44: -1.74 2.36 2.02; O 173: 0.47 -0.28 3.56; O 73: -3.19 0.83 -1.71; O 82: 3.30 -1.83 0.14; O 102: 1.47 -2.49 2.42; Ga 6: -1.38 -0.39 3.66; O 176: -0.81 3.83 -0.54", "atoms": [{"line": "O 1s of atom 170", "is": "a hydroxyl's O", "neighbours_(and_how_many_O_each_metal_has)": "Ga at 1.96 Å (4 O), Ga at 2.15 Å (6 O), Ga at 2.25 Å (5 O); H at 0.979 Å", "from_the_defect_Å": 0.98, "in_the_perfect_film": "Ga at 1.85 Å (4 O), Ga at 1.95 Å (6 O), Ga at 2.00 Å (6 O)", "moved_from_there_Å": 0.15, "initial-state_shift_in_r²SCAN_eV": 1.31, "of_which_the_change_from_the_perfect_film_eV": 1.71, "shift_with_the_hole_eV": {"r²SCAN": 1.76, "LAK": 1.87, "HSE06": 1.75}}, {"line": "Ga 2p of atom 12", "is": "the most changed metal within 4 Å", "neighbours": "O at 1.82, 1.83, 1.88 and 1.96 Å; nearest metal Ga at 3.16 Å", "from_the_defect_Å": 2.49, "in_the_perfect_film": "O at 1.85, 1.85, 1.86 and 1.90 Å; nearest metal Ga at 3.08 Å", "moved_from_there_Å": 0.24, "initial-state_shift_in_r²SCAN_eV": 0.48, "of_which_the_change_from_the_perfect_film_eV": 0.55, "shift_with_the_hole_eV": {"r²SCAN": 0.51, "LAK": 0.51, "HSE06": 0.54}}], "other_atoms_within_4_Å": {"columns": "the atom (and its neighbours), its distance from the defect in Å, its initial-state shift in r²SCAN, and the change in that from the perfect film, in eV", "rows": ["O 95 (Ga3) 1.99 0.32 0.30", "Ga 54 (6 O) 2.67 0.24 0.36", "Ga 62 (4 O) 2.77 0.15 0.08", "Ga 64 (5 O, was 6 O) 2.78 0.29 0.43", "O 140 (Ga3, was Ga4) 2.79 0.22 0.18", "Ga 24 (5 O) 2.79 0.05 0.22", "O 74 (Ga3) 2.80 0.46 0.25", "O 80 (Ga3) 2.91 0.23 0.10", "O 89 (Ga4) 2.94 0.33 0.20", "O 149 (Ga3) 3.02 -0.09 0.07", "Ga 0 (5 O) 3.06 0.04 0.17", "O 103 (Ga3) 3.23 0.30 0.28", "O 116 (Ga3) 3.28 0.53 0.16", "O 85 (Ga3) 3.30 -0.88 0.12", "O 101 (Ga4) 3.39 0.07 0.38", "Ga 45 (5 O) 3.50 -0.39 0.15", "Ga 44 (4 O) 3.56 0.20 0.09", "O 173 (Ga3) 3.60 0.28 0.29", "O 73 (Ga3) 3.72 -0.61 0.04", "O 82 (Ga3) 3.77 0.16 0.28", "O 102 (Ga3) 3.77 -0.01 0.33", "Ga 6 (5 O) 3.93 0.56 0.14", "O 176 (Ga3) 3.96 0.32 0.04"]}, "initial-state_shifts_in_r²SCAN_of_the_cell's_107_O_other_than_a_hydroxyl's": {"mean_change_from_the_perfect_film_of_the_15_within_4_Å_eV": 0.2, "greatest_eV": {"here": 0.88, "at_the_same_sites_in_the_perfect_film": 0.86}, "number_over_+0.8_eV": {"here": 1, "at_the_same_sites_in_the_perfect_film": 2}}, "rough_addition_to_the_shifts_beside_the_defect_if_it_were_alone,_with_no_background_or_free_carriers,_as_a_point_charge_in_the_film's_calculated_static_permittivity_eV": 0.23, "mean_seconds_for_one_hole_on_16_vCPUs,_with_the_last_two_starting_from_r²SCAN's_orbitals": {"the start in PBEsol": 284, "r²SCAN": 343, "LAK": 336, "HSE06": 2470}, "run_times": ["r²SCAN ground state, with core levels and field gradients, in VASP, 2 runs (180 to 181 atoms): 594 to 669 s each on 16 vCPUs (AMD EPYC).", "single points with a core hole in r²SCAN, then LAK, then HSE06, in VASP, 2 runs (181 atoms): 3,424 to 3,443 s each on 16 vCPUs (AMD EPYC, Intel Xeon).", "LAK ground state, with core levels and field gradients, in VASP (181 atoms): 1,276 s on 16 vCPUs (Intel Xeon).", "HSE06 ground state, with core levels and field gradients, in VASP (181 atoms): 3,450 s on 16 vCPUs (AMD EPYC)."]}